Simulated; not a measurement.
{"formula": "Ag3Ga", "space_group": "Imm2", "property": "relaxed structure and formation energy", "method": {"name": "r²SCAN", "program": "dft", "known_error": "On alloys and other crystals with few anions or none in our tests, it missed measured formation enthalpies by 0.05 eV per atom and volumes by 1.5% on average. Its competing phases and elements may have used any of our builds. Put on one zero, their energies agreed within 0.13 meV per atom in nine of ten, but about one magnetic run in fifty ended in another state."}, "notes": ["A learned potential took the relaxation's first steps, and DFT finished it. No distortion of lower symmetry was looked for, except any that an order of spins or orbitals brings, so the crystal may be unstable against one.", "The hull is built from a list of measured and predicted phases of these elements, in the same method. Most of those were relaxed by a learned potential and then loosely by DFT, which in a few left the potential's cell as it was.", "In our tests the cohesive energies of 22 transition metals missed by 0.4 eV per atom on average, and a compound carries its elements' errors in proportion.", "The states at the Fermi level are averaged over about 0.1 eV.", "A label such as Ag1 counts that element's sites, in the structure's order.", "The formation energy is relative to fcc Ag and α-Ga."], "structure": {"cell": {"a": 3.004, "b": 9.274, "c": 4.858}, "sites": [["Ag", "2a", 0, 0, 0], ["Ag", "4d", 0, 0.2417, 0.374], ["Ga", "2b", 0, 0.5, 0.0091]], "relaxed_in": "r²SCAN", "before_relaxation": {"source": "a calculated one from the Alexandria database", "space_group": "Imm2", "cell": {"a": 2.934, "b": 9.352, "c": 5.118}, "sites": [["Ag", "2a", 0, 0, 0], ["Ag", "4d", 0, 0.2455, 0.3368], ["Ga", "2b", 0, 0.5, 0.0086]]}}, "values": {"formation_energy_eV_per_atom": 0.009, "energy_above_hull_meV_per_atom": 23, "cohesive_energy_eV_per_atom": 2.85, "band_gap_eV": 0.0, "states_at_fermi_level_per_eV_per_atom": 0.26, "unenhanced_sommerfeld_coefficient_mJ_per_K2_per_mol_of_atoms": 0.61, "density_g_per_cm3": 9.65, "volume_Å3_per_atom": 16.92, "magnetic_order": "none", "dimensions_of_bonding": 3, "is_polar": true, "nearest_neighbours_Å": {"Ag–Ga": 2.78}, "neighbours": {"Ag1": "4 Ga (2 at 2.82 and 2 at 2.89 Å) and 8 Ag (6 at 2.89 and 2 at 3.00 Å) [anticuboctahedron]", "Ag2": "3 Ga (2 at 2.78 and 1 at 2.98 Å) and 9 Ag (4 at 2.86, 3 at 2.89 and 2 at 3.00 Å) [anticuboctahedron]", "Ga": "10 Ag at 2.78 to 2.98 Å and 2 Ga at 3.00 Å [anticuboctahedron]"}, "lowest_mixture_of_other_formulas": [{"formula": "Ag7Ga2", "space_group": "P-62m", "share_of_atoms": 0.964, "formation_energy_eV_per_atom": -0.014, "structure_is_by_analogy": true}, {"formula": "Ga", "share_of_atoms": 0.036}], "energy_above_that_mixture_meV_per_atom": 23}, "notes_on_the_results": {"notes": ["Another structure of this formula, one built by analogy with a form of Ag₃Al, in space group R3, lies 23 meV per atom below the crystal. That structure has a formation energy of −0.014 eV per atom and 16.9 Å³ per atom, and is listed with 20 atoms in its primitive cell. On its own mesh of k-points, that structure's gap is zero in r²SCAN.", "No lower state came from starting with parallel spins."]}, "run_times": {"relaxation_and_ground_state": ["The learned potential PET-MAD, first guess at the structure, which DFT may not use (4 atoms): 11 s on 4 vCPUs (AMD EPYC).", "r²SCAN single point, 4 runs (4 atoms): from 6 s (480 k-points, light settings) to 12 s (480 k-points, spin-polarised, light settings) on 4 vCPUs (AMD EPYC), summing to 36 s.", "r²SCAN relaxation (4 atoms, 540 k-points, 9 steps): 21 s on 4 vCPUs (AMD EPYC).", "r²SCAN relaxation (4 atoms, 3,456 k-points, 8 steps): 26 s on 16 vCPUs (AMD EPYC).", "r²SCAN single point with band energies (4 atoms, 648 k-points, bands at 478 k-points): 23 s on 4 vCPUs (AMD EPYC).", "Together these used 13 vCPU-minutes."]}}